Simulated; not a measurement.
{"material": "amorphous SiO₂/largely crystalline HfO₂ with an oxide layer of 50% Mg and 50% Sc", "family": "dipole layers between amorphous silica and largely crystalline hafnia", "design": {"dopant": "Sc", "codopant": "Mg", "share": 50}, "added_cations_1e14_per_cm2": {"Mg": 3.63, "Sc": 3.63}, "method": "Learned potentials made this structure. NEP89 quenched the two films, and PET-MAD relaxed them, and then, with every mass set to 25 u, melted the middle of the stack at 5000 K, held it at 3200 K for 4.5 ps, cooled it to 1400 K in 9 ps and then to 100 K, and relaxed it. r²SCAN at 500 eV (PAW, Γ point, dipole correction) then relaxed it for up to 12 steps, towards 0.12 eV/Å. Atoms tagged 0 stayed where the potentials put them, and those tagged 2 moved as one body. The undoped stacks' and crystalline oxides' values were calculated beforehand in the DFT code, with the same PAW files. A threshold shift is the vacuum step of a blank, which is the same stack with a layer of HfO₂, less this stack's.", "check_against_measurements": "This method missed its check: for six elements, differences between mean shifts were 0.32 V off, where 0.25 was allowed and predicting no change gives 0.44. That supports a large change's direction, and not its size. The other quantities are unchecked. Measured with Sc alone, in other stacks: −0.05 V for a whole film of its oxide, with fixed charge taken out (Adachi et al., ECS Transactions 11(4), 157, 2007).", "limits": "There is no silicon channel, gate metal or fixed charge, and the layer was put at the interface by hand. The potentials have no explicit long-range electrostatics. PET-MAD's energies favour large dipoles more than r²SCAN's do, so it probably exaggerates differences between layers. The slab's free faces can set its gap. The melt's height is fixed by an assumed volume for each oxide, which the added thickness mostly repeats.", "note": "This is one small glass. Its step scatters from glass to glass by 0.6 to 1.2 V, depending on the layer, so only the mean of many is a prediction. A state's shares are as the DFT code divides it among the atoms, and another division would give other shares.", "zero_of_the_shifts": "The blank only adds HfO₂ to HfO₂, which should shift nothing, yet its vacuum step lies 0.26 ± 0.05 V from that of the stack with no layer, for an unknown cause. So the zero of these shifts is unsure by about that much, and those from the blank were mostly more negative than the measured ones.", "threshold_shift_of_all_cells_V": {"mean": -0.277, "standard_error": 0.072, "cells": 128, "mean_from_the_stack_with_no_layer": -0.012}, "r2SCAN": {"vacuum_step_hafnia_less_silica_eV": -2.071, "slab_gap_eV": 3.051, "highest_filled_state_shares": {"O": 0.94, "Si": 0.04, "Hf": 0.0, "Sc": 0.0, "Mg": 0.01}, "lowest_empty_state_shares": {"O": 0.23, "Si": 0.01, "Hf": 0.02, "Sc": 0.74, "Mg": 0.0}, "threshold_shift_V": 0.247, "largest_force_left_eV_per_angstrom": 0.328, "dopants": {"Mg": {"effective_coordination_number": 4.05, "oxygen_bond_angstrom": 2.014, "share_of_its_oxygens_on_Si": 0.53, "share_of_its_oxygens_on_Hf": 0.47}, "Sc": {"effective_coordination_number": 4.02, "oxygen_bond_angstrom": 2.043, "share_of_its_oxygens_on_Si": 0.57, "share_of_its_oxygens_on_Hf": 0.36}}, "Si_O_Si_bridges": 41, "oxygens_on_one_Si": 14, "O_O_bonds": 0}, "structure_from_the_learned_potentials": {"cell_angstrom": [10.5, 10.5, 28.0], "elements": "O Si O O O O O O Si Si O O O Si O O O Si O O Si O O O Si Si O Si Si Si Si O O O O O O Si Si O Si O Si O O O O O Si Si O O O Si O O O Si O O Si O Si O O Si Si O O O O O Hf O O O Hf O O O O O O O O O Hf O Hf O O O O O O O Hf O O O O O Hf O Hf O O O Hf O Hf Hf Hf O O O Hf O Hf Hf O O O Hf Hf O Hf O Hf O O Hf O O O Hf O Hf Hf Hf O Hf O O O O O Sc O Mg O Sc O Mg O Mg O Sc Mg Sc O O", "tags": "110000110001111101010001101100011000100010010101110001001001010101101000212111222211222212122122111221111212222212121111211221222122111112122111111111111111111111", "positions_angstrom": [[0.437, 4.575, 11.632], [0.583, 1.367, 9.099], [7.84, 9.416, 5.534], [8.157, 5.403, 7.323], [1.144, 0.239, 5.781], [3.814, 4.537, 5.521], [6.743, 8.668, 10.118], [7.128, 0.814, 9.352], [5.002, 1.686, 6.056], [2.759, 5.348, 6.484], [5.724, 2.92, 5.31], [5.542, 1.175, 12.557], [3.264, 1.591, 11.626], [4.8, 1.262, 11.157], [8.602, 3.24, 11.79], [7.474, 5.996, 11.973], [7.448, 3.324, 8.832], [9.768, 3.773, 10.838], [1.737, 1.59, 7.903], [4.861, 0.023, 10.101], [8.158, 5.497, 5.696], [0.932, 2.723, 5.583], [3.029, 6.828, 5.902], [9.192, 4.916, 9.764], [0.741, 8.7, 12.504], [9.995, 9.21, 8.586], [9.738, 8.54, 10.006], [0.561, 5.863, 12.578], [6.322, 9.556, 6.1], [4.019, 7.942, 6.518], [8.679, 4.283, 8.374], [5.29, 5.55, 9.865], [0.85, 7.263, 11.747], [1.177, 5.092, 6.383], [6.14, 9.698, 7.718], [0.122, 8.522, 5.538], [10.488, 2.67, 9.888], [4.744, 5.787, 8.38], [5.435, 4.437, 5.765], [9.903, 0.354, 8.636], [8.079, 6.467, 13.423], [5.652, 0.36, 5.44], [0.051, 3.935, 6.161], [5.045, 4.591, 13.046], [9.838, 3.474, 7.555], [5.433, 2.584, 10.285], [8.956, 8.503, 7.574], [1.294, 0.61, 10.336], [1.875, 0.787, 11.807], [6.346, 2.154, 8.923], [4.578, 7.365, 7.955], [5.369, 8.294, 5.686], [9.338, 4.465, 5.207], [8.556, 9.517, 13.631], [8.583, 6.984, 5.296], [2.973, 9.179, 6.427], [4.683, 2.807, 15.064], [1.333, 9.26, 6.384], [5.412, 1.902, 7.602], [1.066, 0.268, 15.215], [9.041, 8.372, 5.952], [7.792, 0.394, 13.541], [1.845, 1.586, 6.283], [9.882, 9.558, 12.664], [5.596, 4.886, 7.327], [0.845, 1.764, 14.616], [6.237, 9.914, 9.335], [3.397, 1.702, 5.874], [2.0, 9.703, 12.267], [3.217, 5.222, 8.067], [0.969, 8.95, 7.941], [6.674, 5.241, 5.066], [6.613, 7.71, 22.507], [1.031, 9.763, 17.721], [0.069, 5.971, 22.881], [4.199, 9.43, 19.324], [7.79, 9.673, 17.034], [9.03, 0.819, 17.286], [2.511, 9.467, 22.928], [5.316, 9.459, 22.877], [2.829, 4.212, 21.104], [0.11, 4.223, 20.918], [3.788, 0.605, 17.363], [6.643, 2.289, 18.185], [2.511, 5.962, 22.922], [8.085, 0.713, 21.116], [6.611, 0.71, 22.504], [7.757, 9.464, 22.934], [0.151, 4.054, 18.731], [0.116, 0.714, 20.921], [8.983, 9.311, 15.221], [0.061, 2.474, 22.872], [2.835, 0.712, 21.113], [4.49, 7.773, 17.314], [5.366, 7.704, 20.919], [8.088, 7.717, 21.123], [5.323, 0.791, 18.724], [3.978, 4.152, 17.474], [6.764, 4.433, 16.887], [5.359, 4.209, 20.911], [2.505, 2.466, 22.923], [7.487, 5.903, 14.813], [8.087, 2.63, 16.676], [6.478, 0.29, 16.196], [3.055, 9.216, 17.68], [0.118, 7.728, 20.928], [7.852, 8.108, 13.217], [8.082, 4.218, 21.111], [3.949, 5.961, 21.394], [7.752, 2.464, 22.922], [9.2, 5.967, 21.407], [1.362, 4.216, 22.501], [3.175, 6.032, 17.481], [5.364, 0.706, 20.916], [9.516, 9.419, 19.265], [5.314, 5.955, 22.873], [5.789, 7.705, 18.828], [7.314, 2.778, 14.828], [0.16, 7.75, 18.807], [8.117, 5.949, 17.304], [5.31, 2.462, 22.87], [1.999, 2.754, 15.193], [9.307, 4.158, 17.188], [1.367, 7.717, 22.511], [1.362, 0.716, 22.506], [6.834, 5.902, 18.892], [3.951, 9.463, 21.4], [7.757, 5.96, 22.932], [9.195, 2.467, 21.398], [9.374, 2.463, 19.325], [0.067, 9.475, 22.892], [3.946, 2.463, 21.393], [9.534, 6.002, 19.136], [1.876, 5.561, 13.5], [6.669, 9.669, 18.749], [0.452, 8.993, 15.796], [1.425, 5.211, 17.83], [6.607, 4.211, 22.499], [10.437, 0.815, 18.764], [9.204, 9.467, 21.412], [2.836, 7.715, 21.116], [5.528, 4.12, 18.689], [4.331, 2.456, 19.343], [4.313, 5.988, 19.224], [1.013, 8.143, 14.037], [1.226, 2.318, 18.234], [1.025, 1.614, 12.944], [3.382, 3.976, 14.178], [3.644, 5.682, 15.411], [6.098, 4.427, 14.924], [2.314, 8.03, 16.085], [2.802, 7.096, 14.388], [9.849, 2.275, 14.919], [8.628, 2.187, 13.395], [7.185, 7.736, 17.183], [8.172, 7.625, 10.65], [2.112, 7.602, 18.629], [5.922, 1.327, 14.469], [2.93, 2.456, 17.025], [6.078, 4.604, 11.379], [9.686, 6.118, 13.41], [9.878, 7.571, 16.965]]}, "structure_after_r2SCAN": {"cell_angstrom": [10.5, 10.5, 28.0], "elements": "O Si O O O O O O Si Si O O O Si O O O Si O O Si O O O Si Si O Si Si Si Si O O O O O O Si Si O Si O Si O O O O O Si Si O O O Si O O O Si O O Si O Si O O Si Si O O O O O Hf O O O Hf O O O O O O O O O Hf O Hf O O O O O O O Hf O O O O O Hf O Hf O O O Hf O Hf Hf Hf O O O Hf O Hf Hf O O O Hf Hf O Hf O Hf O O Hf O O O Hf O Hf Hf Hf O Hf O O O O O Sc O Mg O Sc O Mg O Mg O Sc Mg Sc O O", "tags": "110000110001111101010001101100011000100010010101110001001001010101101000212111222211222212122122111221111212222212121111211221222122111112122111111111111111111111", "positions_angstrom": [[0.82, 4.57, 11.25], [0.623, 1.32, 9.066], [7.84, 9.416, 5.534], [8.157, 5.403, 7.323], [1.144, 0.239, 5.781], [3.814, 4.537, 5.521], [6.781, 8.634, 10.122], [7.217, 0.768, 9.286], [5.002, 1.686, 6.056], [2.759, 5.348, 6.484], [5.724, 2.92, 5.31], [5.78, 0.922, 12.584], [3.516, 1.671, 11.608], [5.037, 1.204, 11.21], [8.861, 3.356, 11.789], [7.882, 6.016, 11.857], [7.448, 3.324, 8.832], [9.984, 3.809, 10.741], [1.737, 1.59, 7.903], [4.957, 0.013, 10.102], [8.158, 5.497, 5.696], [0.932, 2.723, 5.583], [3.029, 6.828, 5.902], [9.241, 4.903, 9.736], [1.273, 8.634, 12.205], [9.995, 9.21, 8.586], [9.793, 8.546, 10.007], [1.143, 5.85, 12.161], [6.322, 9.556, 6.1], [4.019, 7.942, 6.518], [8.679, 4.283, 8.374], [5.397, 5.524, 9.832], [1.365, 7.267, 11.335], [1.177, 5.092, 6.383], [6.14, 9.698, 7.718], [0.122, 8.522, 5.538], [10.516, 2.589, 9.851], [4.744, 5.787, 8.38], [5.435, 4.437, 5.765], [9.903, 0.354, 8.636], [8.711, 6.373, 13.204], [5.652, 0.36, 5.44], [0.051, 3.935, 6.161], [5.684, 4.459, 12.812], [9.838, 3.474, 7.555], [5.645, 2.518, 10.342], [8.956, 8.503, 7.574], [1.505, 0.574, 10.19], [2.156, 0.796, 11.616], [6.395, 2.095, 8.891], [4.578, 7.365, 7.955], [5.369, 8.294, 5.686], [9.338, 4.465, 5.207], [9.182, 9.43, 13.491], [8.583, 6.984, 5.296], [2.973, 9.179, 6.427], [5.132, 2.681, 14.757], [1.333, 9.26, 6.384], [5.412, 1.902, 7.602], [1.8, 0.425, 14.796], [9.041, 8.372, 5.952], [8.235, 0.183, 13.355], [1.845, 1.586, 6.283], [10.435, 9.496, 12.444], [5.596, 4.886, 7.327], [1.322, 1.873, 14.268], [6.299, 9.879, 9.321], [3.397, 1.702, 5.874], [2.464, 9.73, 12.028], [3.217, 5.222, 8.067], [0.969, 8.95, 7.941], [6.674, 5.241, 5.066], [7.683, 7.563, 22.01], [2.228, 9.804, 17.264], [1.139, 5.824, 22.384], [5.215, 9.365, 18.782], [9.101, 9.449, 17.027], [10.224, 0.707, 16.912], [3.581, 9.32, 22.431], [6.386, 9.312, 22.38], [3.9, 4.065, 20.607], [1.18, 4.076, 20.421], [5.064, 0.486, 16.593], [7.741, 2.281, 18.098], [3.582, 5.815, 22.425], [9.156, 0.566, 20.62], [7.682, 0.563, 22.007], [8.828, 9.317, 22.437], [1.036, 3.979, 18.212], [1.186, 0.567, 20.424], [9.844, 9.334, 14.978], [1.132, 2.328, 22.375], [3.905, 0.565, 20.616], [5.5, 7.58, 16.772], [6.436, 7.557, 20.422], [9.158, 7.57, 20.626], [6.48, 0.66, 18.197], [4.882, 4.04, 17.031], [7.553, 4.146, 16.437], [6.429, 4.062, 20.414], [3.576, 2.319, 22.426], [8.234, 5.729, 14.611], [8.868, 2.278, 16.275], [7.714, 0.412, 16.317], [4.175, 9.17, 17.055], [1.188, 7.581, 20.431], [8.453, 8.01, 13.129], [9.152, 4.071, 20.614], [5.02, 5.814, 20.897], [8.823, 2.317, 22.426], [10.27, 5.82, 20.91], [2.432, 4.069, 22.004], [4.128, 5.893, 17.051], [6.435, 0.559, 20.419], [10.533, 9.218, 18.681], [6.385, 5.808, 22.376], [6.773, 7.543, 18.33], [7.778, 2.483, 14.54], [1.238, 7.462, 18.294], [8.88, 5.655, 16.683], [6.381, 2.315, 22.373], [2.45, 2.938, 14.696], [10.127, 4.002, 16.773], [2.438, 7.57, 22.014], [2.432, 0.569, 22.009], [7.763, 5.704, 18.36], [5.021, 9.316, 20.903], [8.828, 5.813, 22.435], [10.265, 2.32, 20.901], [10.488, 2.327, 18.879], [1.138, 9.328, 22.395], [5.016, 2.316, 20.896], [10.52, 5.86, 18.696], [2.553, 5.531, 12.922], [7.711, 9.451, 18.489], [1.443, 9.103, 15.373], [2.281, 5.299, 17.44], [7.678, 4.064, 22.002], [11.657, 0.764, 18.286], [10.274, 9.32, 20.915], [3.906, 7.568, 20.619], [6.462, 3.953, 18.261], [5.303, 2.234, 18.816], [5.29, 5.869, 18.777], [1.629, 7.978, 13.683], [2.279, 2.311, 17.666], [1.175, 1.644, 12.619], [3.931, 3.949, 13.73], [4.191, 5.679, 14.963], [6.737, 4.159, 14.579], [3.455, 8.494, 15.244], [3.536, 7.092, 13.824], [10.29, 2.215, 14.664], [9.05, 1.972, 13.114], [8.257, 7.614, 16.816], [8.262, 7.75, 10.763], [3.19, 7.573, 17.975], [6.361, 1.077, 14.473], [3.926, 2.362, 16.422], [6.584, 4.559, 11.097], [10.304, 6.054, 13.086], [10.956, 7.668, 16.493]]}, "run_times": ["melt and quench of 2 cells with the learned potential PET-MAD, 64 runs (162 atoms): 2,001 to 4,975 s each on 4 vCPUs (AMD EPYC, Intel Xeon).", "r²SCAN relaxation, 128 runs (162 atoms): 108 to 693 s each on 16 vCPUs (AMD EPYC, Intel Xeon).", "HSE06 single point, 4 runs (162 atoms): 415 to 692 s each on 16 vCPUs (AMD EPYC)."]}